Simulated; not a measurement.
{"formula": "Cu2GaTe2S", "space_group": "Cc", "property": "relaxed structure and formation energy", "method": {"name": "r²SCAN", "program": "dft", "known_error": "On compounds other than oxides and halides in our tests, it missed measured formation enthalpies by 0.06 eV per atom and volumes by 1.6% on average. Its competing phases and elements may have used any of our builds. Put on one zero, their energies agreed within 0.13 meV per atom in nine of ten, but about one magnetic run in fifty ended in another state."}, "notes": ["A learned potential took the relaxation's first steps, and DFT finished it. No distortion of lower symmetry was looked for, except any that an order of spins or orbitals brings, so the crystal may be unstable against one.", "The values with spin–orbit coupling rest on a further run, with no atom moved. All the others leave it out.", "The hull is built from a list of measured and predicted phases of these elements, in the same method. Most of those were relaxed by a learned potential and then loosely by DFT, which in a few left the potential's cell as it was.", "In our tests the cohesive energies of 22 transition metals missed by 0.4 eV per atom on average, and a compound carries its elements' errors in proportion.", "The states at the Fermi level are averaged over about 0.1 eV.", "A label such as Cu1 counts that element's sites, in the structure's order.", "The formation energy is relative to fcc Cu, α-Ga, trigonal Te and orthorhombic S₈.", "Our list of phases has no other structure of this formula, so none was compared."], "structure": {"cell": {"a": 7.045, "b": 12.13, "c": 7.058, "beta": 111.43}, "sites": [["Cu", "4a", 0, 0.0654, 0], ["Cu", "4a", 0.0196, 0.2287, 0.5406], ["Ga", "4a", 0.0599, 0.413, 0.0428], ["Te", "4a", 0.3948, 0.0883, 0.1423], ["Te", "4a", 0.4024, 0.2606, 0.6535], ["S", "4a", 0.4074, 0.4214, 0.1564]], "relaxed_in": "r²SCAN", "before_relaxation": {"source": "a calculated one from the Open Quantum Materials Database", "space_group": "Cc", "cell": {"a": 7.08, "b": 12.23, "c": 7.097, "beta": 111.24}, "sites": [["Cu", "4a", 0, 0.0658, 0], ["Cu", "4a", 0.0185, 0.2303, 0.5401], ["Ga", "4a", 0.063, 0.4131, 0.0439], ["Te", "4a", 0.3948, 0.0879, 0.1432], ["Te", "4a", 0.4022, 0.2604, 0.6535], ["S", "4a", 0.4106, 0.421, 0.157]]}}, "values": {"formation_energy_eV_per_atom": -0.352, "energy_above_hull_meV_per_atom": 33, "cohesive_energy_eV_per_atom": 3.37, "band_gap_eV": 0.0, "states_at_fermi_level_per_eV_per_atom": 0.43, "unenhanced_sommerfeld_coefficient_mJ_per_K2_per_mol_of_atoms": 1.02, "density_g_per_cm3": 5.73, "volume_Å3_per_atom": 23.39, "magnetic_order": "none", "formation_energy_with_spin_orbit_eV_per_atom": -0.348, "band_gap_with_spin_orbit_eV": 0.0, "states_at_fermi_level_with_spin_orbit_per_eV_per_atom": 0.41, "dimensions_of_bonding": 3, "is_polar": true, "nearest_neighbours_Å": {"Cu–S": 2.25, "Ga–S": 2.28, "Cu–Te": 2.55}, "neighbours": {"Cu1": "2 S at 2.28 and 2.29 Å (123° apart) and 2 Te at 2.58 and 2.60 Å [CuS₂Te₂ tetrahedron, angles 99 to 123°]", "Cu2": "1 S at 2.25 Å and 3 Te (2 at 2.55 and 1 at 2.58 Å) [CuSTe₃ tetrahedron, angles 102 to 119°]", "Ga": "1 S at 2.28 Å and 3 Te (2 at 2.63 and 1 at 2.64 Å) [GaSTe₃ tetrahedron, angles 103 to 116°]", "Te1": "2 Cu at 2.58 and 2.60 Å and 2 Ga at 2.63 and 2.64 Å", "Te2": "3 Cu (2 at 2.55 and 1 at 2.58 Å) and 1 Ga at 2.63 Å", "S": "3 Cu (1 at 2.25, 1 at 2.28 and 1 at 2.29 Å) and 1 Ga at 2.28 Å"}, "shortest_distances_of_other_pairs_Å": {"Cu–Ga": 3.58, "Cu–Cu": 3.58}, "lowest_mixture_of_other_formulas": [{"formula": "Cu2GaTe3", "space_group": "Cc", "share_of_atoms": 0.5, "formation_energy_eV_per_atom": -0.264, "structure_is_from": "Alexandria"}, {"formula": "CuGaS2", "space_group": "I-42d", "share_of_atoms": 0.333, "formation_energy_eV_per_atom": -0.712, "structure_is_from": "the Materials Project"}, {"formula": "CuTe", "space_group": "C2/m", "share_of_atoms": 0.167, "formation_energy_eV_per_atom": -0.091, "structure_is_from": "our own calculations"}], "energy_above_that_mixture_meV_per_atom": 33}, "notes_on_the_results": {"notes": ["Through its 2 Te and 2 S, Cu1 shares corners with 7 Cu (Cu–S/Te–Cu 104 to 116°) and 5 Ga. Through its 3 Te and 1 S, Cu2 shares corners with 7 Cu (Cu–S/Te–Cu 104 to 116°) and 5 Ga. Through its 3 Te and 1 S, Ga shares corners with 10 Cu and 2 Ga (Ga–Te–Ga 102°).", "The CuTe in the mixture lies 12 meV per atom below a measured form, which is in space group Pmmn (COD 1526237).", "No lower state came from starting with parallel or opposed spins."]}, "run_times": {"relaxation_and_ground_state": ["The learned potential PET-MAD, first guess at the structure, which DFT may not use (12 atoms): 18 s on 4 vCPUs (AMD EPYC).", "r²SCAN single point, 3 runs (12 atoms): from 18 s (144 k-points, light settings) to 27 s (32 k-points, spin-polarised) on 4 vCPUs (AMD EPYC), summing to 67 s.", "r²SCAN single point, 9 runs: from 15 s (12 atoms, 5×5×5 k-mesh, spin-polarised, light settings) to 34 s (24 atoms, 72 k-points, spin-polarised, light settings) on 16 vCPUs (AMD EPYC), summing to 3.4 min.", "r²SCAN relaxation (12 atoms, 135 k-points, 5 steps): 24 s on 16 vCPUs (AMD EPYC).", "r²SCAN single point with band energies (12 atoms, 180 k-points, bands at 230 k-points): 38 s on 16 vCPUs (AMD EPYC).", "r²SCAN single point with density of states (12 atoms, 4×4×4 k-mesh, 8×8×8 k-mesh for the density of states): 22 s on 16 vCPUs (AMD EPYC).", "r²SCAN+SOC single point with density of states (12 atoms, 4×4×4 k-mesh, 8×8×8 k-mesh for the density of states): 71 s on 16 vCPUs (AMD EPYC).", "Together these used 1.7 vCPU-hours."]}}